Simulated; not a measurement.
{"material": "PbHfO₃/Sr₀.₅Pb₀.₅ZrO₃ on PbHfO₃(001)", "family": "junctions of perovskite oxides", "design": {"substrate": "PbHfO3", "face": "001", "first": "PbHfO3", "second": "Sr0.5Pb0.5ZrO3"}, "junction": "PbHfO₃/Sr₀.₅Pb₀.₅ZrO₃ on PbHfO₃(001)", "structure": "perovskite", "substrate": "PbHfO₃", "face": "(001)", "method": {"program": "dft", "version": "0.2.0 for most permittivities and relaxations of superlattices", "settings": "PAW at 520 eV. Each layer is relaxed in r²SCAN as a strained bulk crystal. Its band edges are those of a dielectric-dependent hybrid, which is PBE0 with its share of exact exchange set once to the inverse of the layer's electronic permittivity in r²SCAN. r²SCAN adds the shifts from a finer k-mesh and from spin–orbit coupling. The potentials at the atoms of an r²SCAN superlattice line up the two layers, whose middles are held while the interfaces relax, and the barriers are the mean of its two interfaces'."}, "check_against_measurements": {"summary": "The barrier for holes was compared with five measured junctions (Schafranek et al., 2011; Treske et al., 2015; Baniecki et al., 2017; Kim et al., 2019; Hoffmann et al., 2026), which are too few for a verdict. Two of the five are photoemission values that their authors think 0.3 and 0.4 eV too small, and two more junctions were left out since laboratories disagree. Its mean error was 0.58 eV in a value, more than the measured values' mean size of 0.34 eV, and 0.43 eV in a change between two junctions, which beats predicting no change (0.73 eV) only through one of the five. Two barriers calculated as 1.1 eV were measured as 0.16 and 0.30 eV, and one calculated as −0.54 eV as 0.15 eV. HSE06, which hadn't been chosen beforehand, did better on the same five, with 0.37 eV in a value and 0.16 eV in a change. The barrier for electrons did worse than predicting no change, with a mean error of 1.2 eV on six junctions, whose values were derived from valence offsets and gaps, or from tunnelling fits that their authors call underestimates (Kim et al., 2017 and 2019; Cho et al., 2021). Alloys and the gaps are unchecked.", "properties": {"barrier for holes": {"bar": "missed, with too few cases, an error in a change of 0.43 eV, against a bar of 0.35 and 0.73 for predicting no change, and an error in a value of 0.58 eV, against a bar of 0.17", "least_change_taken_as_resolved": "0.75 eV"}}, "failed": {"barrier for electrons": "an error in a change of 0.83 eV, against a bar of 0.13 and 0.27 for predicting no change"}}, "warnings": "An alloy is one small ordered cell, the interfaces are undoped, and the atoms don't vibrate. Whether a layer could be grown, or would relax its strain, separate or take another structure, is untested. Each bulk layer keeps a centre of inversion, so a ferroelectric is calculated unpolarised. The superlattice's free planes can polarise. In five junctions with a titanate, barring their moves in the plane changed the r²SCAN line-up by up to 0.05 eV. Relaxed in the DFT code's r²SCAN, eleven alloys' lattice constants lay from 0.1% below to 0.8% above the interpolated ones, so an alloy's strains can be out by that much. Two B cations in equal amounts are in rock-salt order, whose gap may be far from a random alloy's. The layers share an AO plane at one interface and a BO₂ plane at the other, and the barriers are the mean of the two. Those planes leave no charge even where the cations' valences differ, so any electron gas is left out.", "definitions": "The barrier for electrons is the second layer's conduction edge less the first's, and that for holes is the first's valence edge less the second's. Of the four methods, the last is the result, and the only one that the check against measurements speaks of. The substrate only sets the lattice in the plane. Strain is positive under tension, against a lattice that in an alloy is interpolated linearly between calculated ones.", "barriers_from_the_first_layer_into_the_second_eV": {"r²SCAN": {"electrons": 0.445, "holes": -0.163}, "HSE06": {"electrons": 0.602, "holes": -0.148}, "dielectric-dependent hybrid": {"electrons": 0.655, "holes": -0.03}, "that hybrid with spin–orbit coupling": {"electrons": 0.852, "holes": -0.046}}, "calculated_alignment": "between straddling and staggered, as one barrier is under 0.1 eV", "layers": [{"material": "PbHfO₃", "is_an_ordered_model_of_an_alloy": false, "strains_along_the_cell_vectors_in_the_plane_percent": [0.0, 0.0], "principal_strains_in_the_plane_percent": [0.0, 0.0], "strain_along_the_growth_percent": -0.1, "mean_bonds_A": {"Hf–O": 2.089}, "mean_B_O_B_angles_degrees": {"in the plane": 159.4, "across the plane": 159.1}, "electronic_permittivity_r2scan": 5.77, "share_of_exact_exchange": 0.173, "orbitals_of_the_edges_r2scan": {"valence": {"O 2p": 0.765, "Pb 6s": 0.226}, "conduction": {"O 2s": 0.151, "O 2p": 0.065, "Hf 5s": 0.009, "Hf 6s": 0.007, "Hf 5d": 0.074, "Pb 6p": 0.692}}, "gap_eV": {"r²SCAN": 3.124, "HSE06": 3.696, "dielectric-dependent hybrid": 3.843, "that hybrid with spin–orbit coupling": 3.484}, "structure_before_relaxing_A": {"symbols": ["O", "O", "O", "O", "O", "O", "O", "O", "O", "O", "O", "O", "Hf", "Hf", "Hf", "Hf", "Pb", "Pb", "Pb", "Pb"], "cell": [[5.814, 0.0, 0.0], [0.0, 5.814, 0.0], [0.0, 0.0, 8.222]], "positions": [[1.30815, 1.59885, -0.205556], [4.21515, 1.30815, 0.205556], [1.59885, 4.50585, -0.205556], [4.50585, 4.21515, 0.205556], [0.290692, 0.0, 2.0555], [2.616308, 2.907, 2.0555], [1.30815, 1.59885, 4.316556], [4.21515, 1.30815, 3.905444], [1.59885, 4.50585, 4.316556], [4.50585, 4.21515, 3.905444], [-0.290692, 0.0, 6.1665], [3.197692, 2.907, 6.1665], [0.0, 0.0, 0.0], [2.907, 2.907, 0.0], [0.0, 0.0, 4.111], [2.907, 2.907, 4.111], [2.907, 0.0, 2.0555], [0.0, 2.907, 2.0555], [2.907, 0.0, 6.1665], [0.0, 2.907, 6.1665]]}, "structure_after_relaxing_A": {"symbols": ["O", "O", "O", "O", "O", "O", "O", "O", "O", "O", "O", "O", "Hf", "Hf", "Hf", "Hf", "Pb", "Pb", "Pb", "Pb"], "cell": [[5.814, 0.0, 0.0], [0.0, 5.814, 0.0], [0.0, 0.0, 8.213996]], "positions": [[1.283316, 1.622323, 7.927614], [4.190316, 1.284677, 0.286381], [1.623684, 4.529323, 7.927614], [4.530684, 4.191677, 0.286381], [0.377226, 0.03562, 2.053499], [2.529774, 2.94262, 2.053499], [1.283316, 1.622323, 4.393379], [4.190316, 1.284677, 3.820616], [1.623684, 4.529323, 4.393379], [4.530684, 4.191677, 3.820616], [5.436774, -0.03562, 6.160497], [3.284226, 2.87138, 6.160497], [0.0, -0.0, 0.0], [2.907, 2.907, 0.0], [0.0, -0.0, 4.106998], [2.907, 2.907, 4.106998], [2.946276, -0.061024, 2.053499], [-0.039276, 2.845976, 2.053499], [2.867724, 0.061024, 6.160497], [0.039276, 2.968024, 6.160497]]}}, {"material": "Sr₀.₅Pb₀.₅ZrO₃", "is_an_ordered_model_of_an_alloy": true, "strains_along_the_cell_vectors_in_the_plane_percent": [-0.26, -0.26], "principal_strains_in_the_plane_percent": [-0.26, -0.26], "strain_along_the_growth_percent": 0.18, "mean_bonds_A": {"Zr–O": 2.102}, "mean_B_O_B_angles_degrees": {"in the plane": 156.3, "across the plane": 157.1}, "electronic_permittivity_r2scan": 5.03, "share_of_exact_exchange": 0.199, "orbitals_of_the_edges_r2scan": {"valence": {"O 2p": 0.766, "Pb 6s": 0.226}, "conduction": {"O 2s": 0.007, "O 2p": 0.017, "Zr 4d": 0.918, "Pb 6p": 0.056}}, "gap_eV": {"r²SCAN": 3.406, "HSE06": 4.149, "dielectric-dependent hybrid": 4.469, "that hybrid with spin–orbit coupling": 4.29}, "structure_before_relaxing_A": {"symbols": ["O", "O", "O", "O", "O", "O", "O", "O", "O", "O", "O", "O", "Zr", "Zr", "Zr", "Zr", "Sr", "Pb", "Sr", "Pb"], "cell": [[5.814, 0.0, 0.0], [0.0, 5.814, 0.0], [0.0, 0.0, 8.255753]], "positions": [[1.30815, 1.59885, -0.206405], [4.21515, 1.30815, 0.206405], [1.59885, 4.50585, -0.206405], [4.50585, 4.21515, 0.206405], [0.290684, 0.0, 2.063938], [2.616316, 2.907, 2.063938], [1.30815, 1.59885, 4.334282], [4.21515, 1.30815, 3.921472], [1.59885, 4.50585, 4.334282], [4.50585, 4.21515, 3.921472], [-0.290684, 0.0, 6.191815], [3.197684, 2.907, 6.191815], [0.0, 0.0, 0.0], [2.907, 2.907, 0.0], [0.0, 0.0, 4.127877], [2.907, 2.907, 4.127877], [2.907, 0.0, 2.063938], [0.0, 2.907, 2.063938], [2.907, 0.0, 6.191815], [0.0, 2.907, 6.191815]]}, "structure_after_relaxing_A": {"symbols": ["O", "O", "O", "O", "O", "O", "O", "O", "O", "O", "O", "O", "Zr", "Zr", "Zr", "Zr", "Sr", "Pb", "Sr", "Pb"], "cell": [[5.814, 0.0, 0.0], [0.0, 5.814, 0.0], [0.0, 0.0, 8.257716]], "positions": [[1.26852, 1.640359, 7.906318], [4.128564, 1.224382, 0.26912], [1.685436, 4.589618, 7.988596], [4.54548, 4.173641, 0.351398], [0.413203, 0.081642, 2.064429], [2.495987, 2.970944, 2.064429], [1.26852, 1.640359, 4.480256], [4.128564, 1.224382, 3.859738], [1.685436, 4.589618, 4.397978], [4.54548, 4.173641, 3.77746], [5.400797, -0.081642, 6.193287], [3.318013, 2.843056, 6.193287], [-0.0, -0.0, 0.0], [2.907, 2.907, 0.0], [-0.0, -0.0, 4.128858], [2.907, 2.907, 4.128858], [2.935125, -0.15376, 2.064429], [-0.040952, 2.816109, 2.064429], [2.878875, 0.15376, 6.193287], [0.040952, 2.997891, 6.193287]]}}], "superlattice": {"thicknesses_A": {"PbHfO₃": 22.6, "Sr₀.₅Pb₀.₅ZrO₃": 26.8}, "atoms_held": [1, 3, 6, 8, 11, 14, 17, 20, 23, 26, 29, 31, 34, 36, 39, 42, 45, 48, 51, 53, 56, 59, 63, 66, 70, 73, 76, 79, 82, 85, 89, 92, 95, 98, 102, 105, 108, 111, 115, 118], "structure_before_relaxing_A": {"symbols": ["O", "O", "O", "O", "O", "O", "O", "O", "O", "O", "O", "O", "O", "O", "O", "O", "O", "O", "O", "O", "O", "O", "O", "O", "O", "O", "O", "O", "O", "O", "O", "O", "O", "Hf", "Hf", "Hf", "Hf", "Hf", "Hf", "Hf", "Hf", "Hf", "Hf", "Hf", "Pb", "Pb", "Pb", "Pb", "Pb", "Pb", "Pb", "Pb", "Pb", "Pb", "Pb", "O", "O", "O", "O", "O", "O", "O", "O", "O", "O", "O", "O", "O", "O", "O", "O", "O", "O", "O", "O", "O", "O", "O", "O", "O", "O", "O", "O", "O", "O", "O", "O", "O", "O", "O", "O", "O", "O", "O", "Zr", "Zr", "Zr", "Zr", "Zr", "Zr", "Zr", "Zr", "Zr", "Zr", "Zr", "Zr", "Zr", "Sr", "Sr", "Sr", "Pb", "Pb", "Pb", "Sr", "Sr", "Sr", "Sr", "Pb", "Pb", "Pb"], "cell": [[5.814, 0.0, 0.0], [0.0, 5.814, 0.0], [0.0, 0.0, 49.426066]], "positions": [[1.283316, 1.622323, 49.139684], [1.283316, 1.622323, 7.927614], [1.283316, 1.622323, 16.14161], [4.190316, 1.284677, 8.500377], [4.190316, 1.284677, 16.714373], [1.623684, 4.529323, 49.139684], [1.623684, 4.529323, 7.927614], [1.623684, 4.529323, 16.14161], [4.530684, 4.191677, 8.500377], [4.530684, 4.191677, 16.714373], [0.377226, 0.03562, 2.053499], [0.377226, 0.03562, 10.267495], [0.377226, 0.03562, 18.481491], [2.529774, 2.94262, 2.053499], [2.529774, 2.94262, 10.267495], [2.529774, 2.94262, 18.481491], [1.283316, 1.622323, 4.393379], [1.283316, 1.622323, 12.607375], [1.283316, 1.622323, 20.821371], [4.190316, 1.284677, 3.820616], [4.190316, 1.284677, 12.034612], [4.190316, 1.284677, 20.248608], [1.623684, 4.529323, 4.393379], [1.623684, 4.529323, 12.607375], [1.623684, 4.529323, 20.821371], [4.530684, 4.191677, 3.820616], [4.530684, 4.191677, 12.034612], [4.530684, 4.191677, 20.248608], [5.436774, 5.77838, 6.160497], [5.436774, 5.77838, 14.374493], [3.284226, 2.87138, 6.160497], [3.284226, 2.87138, 14.374493], [3.284226, 2.87138, 22.588489], [0.0, 0.0, 0.0], [0.0, 0.0, 8.213996], [0.0, 0.0, 16.427992], [2.907, 2.907, 8.213996], [2.907, 2.907, 16.427992], [0.0, 0.0, 4.106998], [0.0, 0.0, 12.320994], [0.0, 0.0, 20.53499], [2.907, 2.907, 4.106998], [2.907, 2.907, 12.320994], [2.907, 2.907, 20.53499], [2.946276, 5.752976, 2.053499], [2.946276, 5.752976, 10.267495], [2.946276, 5.752976, 18.481491], [5.774724, 2.845976, 2.053499], [5.774724, 2.845976, 10.267495], [5.774724, 2.845976, 18.481491], [2.867724, 0.061024, 6.160497], [2.867724, 0.061024, 14.374493], [0.039276, 2.968024, 6.160497], [0.039276, 2.968024, 14.374493], [0.039276, 2.968024, 22.588489], [1.26852, 1.640359, 24.30152], [1.26852, 1.640359, 32.559236], [1.26852, 1.640359, 40.816952], [4.128564, 1.224382, 24.922038], [4.128564, 1.224382, 33.179754], [4.128564, 1.224382, 41.43747], [4.128564, 1.224382, 0.26912], [1.685436, 4.589618, 24.383798], [1.685436, 4.589618, 32.641514], [1.685436, 4.589618, 40.89923], [4.54548, 4.173641, 25.004316], [4.54548, 4.173641, 33.262032], [4.54548, 4.173641, 41.519748], [4.54548, 4.173641, 0.351398], [0.413203, 0.081642, 26.717347], [0.413203, 0.081642, 34.975063], [0.413203, 0.081642, 43.232779], [2.495987, 2.970944, 26.717347], [2.495987, 2.970944, 34.975063], [2.495987, 2.970944, 43.232779], [1.26852, 1.640359, 29.133174], [1.26852, 1.640359, 37.39089], [1.26852, 1.640359, 45.648606], [4.128564, 1.224382, 28.512656], [4.128564, 1.224382, 36.770372], [4.128564, 1.224382, 45.028088], [1.685436, 4.589618, 29.050896], [1.685436, 4.589618, 37.308612], [1.685436, 4.589618, 45.566328], [4.54548, 4.173641, 28.430378], [4.54548, 4.173641, 36.688094], [4.54548, 4.173641, 44.94581], [5.400797, 5.732358, 22.588489], [5.400797, 5.732358, 30.846205], [5.400797, 5.732358, 39.103921], [5.400797, 5.732358, 47.361637], [3.318013, 2.843056, 30.846205], [3.318013, 2.843056, 39.103921], [3.318013, 2.843056, 47.361637], [0.0, 0.0, 24.652918], [0.0, 0.0, 32.910634], [0.0, 0.0, 41.16835], [2.907, 2.907, 24.652918], [2.907, 2.907, 32.910634], [2.907, 2.907, 41.16835], [2.907, 2.907, 0.0], [0.0, 0.0, 28.781776], [0.0, 0.0, 37.039492], [0.0, 0.0, 45.297208], [2.907, 2.907, 28.781776], [2.907, 2.907, 37.039492], [2.907, 2.907, 45.297208], [2.935125, 5.66024, 26.717347], [2.935125, 5.66024, 34.975063], [2.935125, 5.66024, 43.232779], [5.773048, 2.816109, 26.717347], [5.773048, 2.816109, 34.975063], [5.773048, 2.816109, 43.232779], [2.878875, 0.15376, 22.588489], [2.878875, 0.15376, 30.846205], [2.878875, 0.15376, 39.103921], [2.878875, 0.15376, 47.361637], [0.040952, 2.997891, 30.846205], [0.040952, 2.997891, 39.103921], [0.040952, 2.997891, 47.361637]]}, "structure_after_relaxing_A": {"symbols": ["O", "O", "O", "O", "O", "O", "O", "O", "O", "O", "O", "O", "O", "O", "O", "O", "O", "O", "O", "O", "O", "O", "O", "O", "O", "O", "O", "O", "O", "O", "O", "O", "O", "Hf", "Hf", "Hf", "Hf", "Hf", "Hf", "Hf", "Hf", "Hf", "Hf", "Hf", "Pb", "Pb", "Pb", "Pb", "Pb", "Pb", "Pb", "Pb", "Pb", "Pb", "Pb", "O", "O", "O", "O", "O", "O", "O", "O", "O", "O", "O", "O", "O", "O", "O", "O", "O", "O", "O", "O", "O", "O", "O", "O", "O", "O", "O", "O", "O", "O", "O", "O", "O", "O", "O", "O", "O", "O", "O", "Zr", "Zr", "Zr", "Zr", "Zr", "Zr", "Zr", "Zr", "Zr", "Zr", "Zr", "Zr", "Zr", "Sr", "Sr", "Sr", "Pb", "Pb", "Pb", "Sr", "Sr", "Sr", "Sr", "Pb", "Pb", "Pb"], "cell": [[5.814, 0.0, 0.0], [0.0, 5.814, 0.0], [0.0, 0.0, 49.426066]], "positions": [[1.332445, 1.560129, 49.098999], [1.283316, 1.622323, 7.927614], [1.332923, 1.566414, 16.135813], [4.190316, 1.284677, 8.500377], [4.193522, 1.277597, 16.674387], [1.613602, 4.519583, 49.09541], [1.623684, 4.529323, 7.927614], [1.574378, 4.473317, 16.138944], [4.530684, 4.191677, 8.500377], [4.529735, 4.183702, 16.675195], [0.280621, -0.142443, 2.042305], [0.377226, 0.03562, 10.267495], [0.292076, -0.136885, 18.491859], [2.632947, 2.752169, 2.055464], [2.529774, 2.94262, 10.267495], [2.624484, 2.767524, 18.490472], [1.356304, 1.541782, 4.399353], [1.283316, 1.622323, 12.607375], [1.362715, 1.540882, 20.851771], [4.194671, 1.273446, 3.874579], [4.190316, 1.284677, 12.034612], [4.171082, 1.243228, 20.34561], [1.552644, 4.44935, 4.392409], [1.623684, 4.529323, 12.607375], [1.594736, 4.48837, 20.856939], [4.53065, 4.178848, 3.871397], [4.530684, 4.191677, 12.034612], [4.554472, 4.156599, 20.31364], [5.435809, 5.713275, 6.162924], [5.436774, 5.77838, 14.374493], [3.289121, 2.808869, 6.166139], [3.284226, 2.87138, 14.374493], [3.309767, 2.844648, 22.592336], [0.005757, 0.054047, -0.033691], [0.0, 0.0, 8.213996], [0.000142, 0.033131, 16.416555], [2.907, 2.907, 8.213996], [2.905581, 2.937429, 16.416663], [0.001941, 0.045921, 4.117977], [0.0, 0.0, 12.320994], [0.012546, 0.053433, 20.558823], [2.905886, 2.950507, 4.12496], [2.907, 2.907, 12.320994], [2.893565, 2.949302, 20.560762], [2.955824, 6.071772, 2.040906], [2.946276, 5.752976, 10.267495], [2.961973, 6.053332, 18.501724], [5.755333, 3.159494, 2.061728], [5.774724, 2.845976, 10.267495], [5.747606, 3.148904, 18.48469], [2.872963, 0.167498, 6.153651], [2.867724, 0.061024, 14.374493], [0.033299, 3.076706, 6.156636], [0.039276, 2.968024, 14.374493], [-0.005974, 3.14825, 22.583845], [1.313713, 1.5887, 24.350681], [1.26852, 1.640359, 32.559236], [1.284146, 1.619245, 40.823257], [4.121002, 1.20123, 24.906716], [4.128564, 1.224382, 33.179754], [4.120375, 1.215418, 41.427974], [4.14685, 1.20855, 0.18158], [1.657725, 4.551238, 24.364036], [1.685436, 4.589618, 32.641514], [1.664517, 4.567615, 40.872504], [4.555245, 4.159784, 24.964275], [4.54548, 4.173641, 33.262032], [4.539524, 4.175838, 41.498509], [4.594077, 4.128358, 0.209172], [0.393663, -0.124679, 26.724919], [0.413203, 0.081642, 34.975063], [0.400936, -0.087023, 43.227106], [2.544361, 3.010986, 26.723182], [2.495987, 2.970944, 34.975063], [2.531593, 3.005007, 43.227513], [1.291869, 1.608805, 29.122919], [1.26852, 1.640359, 37.39089], [1.312987, 1.592887, 45.607138], [4.114281, 1.205178, 28.532609], [4.128564, 1.224382, 36.770372], [4.128455, 1.211867, 45.034766], [1.655891, 4.556783, 29.085018], [1.685436, 4.589618, 37.308612], [1.663657, 4.559416, 45.584271], [4.54227, 4.170995, 28.46269], [4.54548, 4.173641, 36.688094], [4.553741, 4.163804, 44.974443], [5.416116, 5.657595, 22.596302], [5.396064, 5.691093, 30.849523], [5.400797, 5.732358, 39.103921], [5.410967, 5.66136, 47.355835], [3.327959, 2.849259, 30.852027], [3.318013, 2.843056, 39.103921], [3.319338, 2.838878, 47.351692], [-0.000245, 0.052384, 24.663499], [0.0, 0.0, 32.910634], [-0.006285, 0.025717, 41.158416], [2.895382, 2.906197, 24.6537], [2.907, 2.907, 32.910634], [2.90239, 2.910223, 41.162008], [2.892337, 2.959293, -0.033715], [-0.00916, 0.038378, 28.794763], [0.0, 0.0, 37.039492], [0.001079, 0.04804, 45.283332], [2.903305, 2.908519, 28.790751], [2.907, 2.907, 37.039492], [2.890817, 2.910235, 45.290581], [2.924148, 5.680952, 26.718613], [2.935125, 5.66024, 34.975063], [2.926545, 5.680207, 43.231465], [5.777302, 3.054394, 26.715764], [5.773048, 2.816109, 34.975063], [5.763905, 3.010539, 43.234598], [2.879238, 0.159435, 22.600419], [2.874197, 0.153444, 30.84826], [2.878875, 0.15376, 39.103921], [2.874986, 0.17458, 47.345994], [0.035072, 3.057799, 30.84295], [0.040952, 2.997891, 39.103921], [-0.013191, 3.143006, 47.36796]]}}, "run_times": ["r²SCAN relaxation of a strained layer in the DFT code, 4 runs (20 atoms): 66 to 100 s each on 16 vCPUs (AMD EPYC).", "r²SCAN bands and permittivity of a strained layer in the DFT code, 2 runs (20 atoms): 128 to 129 s each on 16 vCPUs (AMD EPYC, Intel Xeon).", "r²SCAN, HSE06, dielectric-dependent hybrid and spin–orbit levels of a strained layer in the DFT code, 2 runs (20 atoms): 182 to 195 s each on 16 vCPUs (AMD EPYC).", "r²SCAN relaxation of the superlattice (120 atoms): 639 s on 16 vCPUs (AMD EPYC)."]}